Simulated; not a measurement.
{"formula": "MnCo4Sn6", "space_group": "Cm", "property": "plasma frequency and Fermi velocity", "method": {"name": "r²SCAN", "program": "The DFT code and BoltzTraP2 26.3.1", "known_error": "In our tests on 28 metals, its plasma frequencies missed the measured ones by 13% in the median and were mostly too high, most of all in the magnets Fe and FeSn, at 1.7 and 2.6 times the measured."}, "notes": ["BoltzTraP2 interpolated the bands from 2858 irreducible k-points. The sums over the Fermi surface are at 300 K, without spin–orbit coupling. The plasma frequency is Drude's, unscreened. All electrons are taken to have one mean free path λ, which isn't calculated. Correlations that make electrons heavier are left out.", "These are the figures of the magnetic order that is given, and can change much with that order.", "The remaining notes are on the crystal's structure and ground state.", "r²SCAN puts the magnetic metals Cr, Fe and Co too low in energy beside many of their compounds, so one that has been made can seem unstable, most of all where that element is among its competing phases. r²SCAN puts grey tin, the reference for Sn, about 0.1 eV per atom too far below white tin, the metal (against the real difference in Mehl et al., arXiv:2010.07168). So a metal's formation energy can be about 0.1 eV too high for each Sn atom, as our fit to measured intermetallics also finds, with a wide scatter. That changes its energy above the hull only where elemental Sn is a competing phase.", "r²SCAN can give a metal moments that are too large, or that the real one lacks, and can choose the wrong order."], "caution": "The crystal's structure or ground state is in some doubt; see the notes after the results.", "values": {"plasma_frequency_eV": 1.85, "rms_fermi_velocity_1e5_m_per_s": 2.4, "resistivity_times_mean_free_path_1e-16_ohm_m2": 38.8, "lowest_plasma_frequency_eV": 1.23, "highest_plasma_frequency_eV": 2.13, "resistivity_times_mean_free_path_along_best_axis_1e-16_ohm_m2": 30.9, "resistivity_times_mean_free_path_along_worst_axis_1e-16_ohm_m2": 74.9}, "structure": {"cell": {"a": 9.311, "b": 9.24, "c": 6.584, "beta": 134.96}, "sites": [["Mn", "2a", 0, 0, 0], ["Co", "2a", 0.2175, 0, 0.854], ["Co", "2a", 0.558, 0, 0.845], ["Co", "4b", 0.0366, 0.3264, 0.1372], ["Sn", "2a", 0.5206, 0, 0.433], ["Sn", "2a", 0.8451, 0, 0.4244], ["Sn", "4b", 0.2176, 0.2544, 0.9938], ["Sn", "4b", 0.2456, 0.1656, 0.5608]], "relaxed_in": "r²SCAN", "starting_structure": "a calculated one from the Alexandria database"}, "ground_state": {"method": "r²SCAN", "program": "dft", "energy_above_hull_meV_per_atom": 124, "magnetic_order": "antiferromagnetic", "kind_of_order_is_decided_in_this_method": false}, "notes_on_the_results": {"notes": ["The plasma frequency is 2.13 eV at 13° from c, 2.05 at 13° from the normal to the bc plane and 1.23 along b, with a root mean square of 1.85. On their own k-mesh, these sums have 0.41 states per eV and atom at the Fermi level.", "The resistivity times λ is 30.9 × 10⁻¹⁶ Ω m² along a, 31.6 normal to the ab plane and 74.9 along b, with a harmonic mean of 38.8.", "The remaining notes are on the crystal's structure and ground state.", "The magnetic order is undecided, since the lowest states are too close to rank with confidence."]}, "run_times": {"this_property": ["r²SCAN single point with band energies, 19 runs (22 atoms, 216 k-points, spin-polarised): from 2.0 min (bands at 65 k-points) to 6.2 min (bands at 358 k-points) on 16 vCPUs (AMD EPYC), summing to 98 min.", "BoltzTraP2, band interpolation and Boltzmann transport, 5 runs (22 atoms): from 3 s (18 bands, 65 irreducible k-points) to 36 s (18 bands, 2,858 irreducible k-points) on 4 vCPUs (AMD EPYC), summing to 53 s.", "Together these used 26 vCPU-hours."]}}